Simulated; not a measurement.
{"formula": "ZrCrPd14", "space_group": "P4/mmm", "property": "relaxed structure and formation energy", "method": {"name": "r²SCAN", "program": "dft", "known_error": "On magnetic metals in our tests, it missed measured formation enthalpies by 0.08 eV per atom and volumes by 2% on average. Its competing phases and elements may have used any of our builds. Put on one zero, their energies agreed within 0.13 meV per atom in nine of ten, but about one magnetic run in fifty ended in another state."}, "notes": ["A learned potential took the relaxation's first steps, and DFT finished it. No distortion of lower symmetry was looked for, except any that an order of spins or orbitals brings, so the crystal may be unstable against one.", "The hull is built from a list of measured and predicted phases of these elements, in the same method. Most of those were relaxed by a learned potential and then loosely by DFT, which in a few left the potential's cell as it was.", "In our tests the cohesive energies of 22 transition metals missed by 0.4 eV per atom on average, and a compound carries its elements' errors in proportion.", "The states at the Fermi level are averaged over about 0.1 eV.", "A label such as Pd1 counts that element's sites, in the structure's order.", "Our list of phases has no other structure of this formula, so none was compared.", "r²SCAN puts the magnetic metals Cr, Fe and Co too low in energy beside many of their compounds, so one that has been made can seem unstable, most of all where that element is among its competing phases. In our tests, the formation energies of CoSb, Co₂P, Zr₂Co, HfCo₂, FeGe, FeSi and Cr₃Si lay about 0.1 to 0.2 eV per atom above measured ones, but those of Pt's alloys with Cr or Fe (CrPt₃, FePt, FePt₃ and Fe₃Pt) lay about as far below.", "r²SCAN can give a metal moments that are too large, or that the real one lacks, and can choose the wrong order."], "structure": {"cell": {"a": 5.555, "c": 7.869}, "sites": [["Zr", "1a", 0, 0, 0], ["Cr", "1c", 0.5, 0.5, 0], ["Pd", "1b", 0, 0, 0.5], ["Pd", "1d", 0.5, 0.5, 0.5], ["Pd", "2e", 0, 0.5, 0.5], ["Pd", "2f", 0, 0.5, 0], ["Pd", "8r", 0.2511, 0.2511, 0.2474]], "relaxed_in": "r²SCAN", "before_relaxation": {"source": "a calculated one from the Alexandria database", "space_group": "P4/mmm", "cell": {"a": 5.614, "c": 7.904}, "sites": [["Zr", "1a", 0, 0, 0], ["Cr", "1c", 0.5, 0.5, 0], ["Pd", "1b", 0, 0, 0.5], ["Pd", "1d", 0.5, 0.5, 0.5], ["Pd", "2e", 0, 0.5, 0.5], ["Pd", "2f", 0, 0.5, 0], ["Pd", "8r", 0.2519, 0.2519, 0.2469]]}}, "values": {"formation_energy_eV_per_atom": -0.268, "energy_above_hull_meV_per_atom": 22, "cohesive_energy_eV_per_atom": 4.43, "band_gap_eV": 0.0, "states_at_fermi_level_per_eV_per_atom": 1.11, "unenhanced_sommerfeld_coefficient_mJ_per_K2_per_mol_of_atoms": 2.62, "density_g_per_cm3": 11.17, "volume_Å3_per_atom": 15.18, "magnetic_order": "antiferromagnetic", "kind_of_order_is_decided_in_this_method": true, "net_moment_μB_per_formula_unit": 0.0, "dimensions_of_bonding": 3, "is_polar": false, "nearest_neighbours_Å": {"Cr–Pd": 2.76, "Pd–Pd": 2.77, "Zr–Pd": 2.77}, "neighbours": {"Zr": "12 Pd (8 at 2.77 and 4 at 2.78 Å) [cuboctahedron]", "Cr": "12 Pd (8 at 2.76 and 4 at 2.78 Å) [cuboctahedron]", "Pd1, Pd2 and Pd3": "12 Pd at 2.78 to 2.80 Å [cuboctahedron]", "Pd4": "8 Pd at 2.77 Å, 2 Zr at 2.78 Å and 2 Cr at 2.78 Å [cuboctahedron]", "Pd5": "1 Cr at 2.76 Å, 10 Pd (4 at 2.77, 5 at 2.79 and 1 at 2.80 Å) and 1 Zr at 2.77 Å [cuboctahedron]"}, "shortest_distances_of_other_pairs_Å": {"Zr–Cr": 3.93}, "lowest_mixture_of_other_formulas": [{"formula": "ZrPd8", "space_group": "I4/mmm", "share_of_atoms": 0.562, "formation_energy_eV_per_atom": -0.439, "structure_is_by_analogy": true}, {"formula": "CrPd8", "space_group": "I4/mmm", "share_of_atoms": 0.338, "formation_energy_eV_per_atom": -0.078, "structure_is_from": "OQMD"}, {"formula": "CrPd3", "space_group": "Pm-3m", "share_of_atoms": 0.1, "formation_energy_eV_per_atom": -0.161, "structure_is_from": "the Materials Project"}], "energy_above_that_mixture_meV_per_atom": 22}, "notes_on_the_results": {"notes": ["The formation energy is relative to ω-Zr (lower in r²SCAN than its usual form), antiferromagnetic bcc Cr and fcc Pd (ferromagnetic in r²SCAN, unlike the real metal; the moments lower that metal by about 10 meV per Pd atom)."]}, "run_times": {"relaxation_and_ground_state": ["The learned potential PET-OMat, first guess at the structure, which DFT may not use (16 atoms): 8 s on 4 vCPUs (Intel Xeon).", "r²SCAN single point, 2 runs (16 atoms, spin-polarised): 25 s (36 k-points) and 39 s (192 k-points, light settings) on 4 vCPUs (Intel Xeon).", "r²SCAN single point, 11 runs (spin-polarised): from 13 s (16 atoms, 245 k-points, light settings) to 1.8 min (32 atoms, 324 k-points) on 16 vCPUs, summing to 6.6 min.", "r²SCAN relaxation (16 atoms, 150 k-points, spin-polarised, 5 steps): 35 s on 16 vCPUs (Intel Xeon).", "r²SCAN single point with band energies (32 atoms, 324 k-points, bands at 69 k-points, spin-polarised): 3.6 min on 16 vCPUs (Intel Xeon).", "Together these used 3.0 vCPU-hours."]}}